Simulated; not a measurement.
{"formula": "Sc3P2", "space_group": "Pnma", "property": "electron–phonon coupling and superconductivity", "method": {"name": "Harmonic phonons and their coupling to the electrons by linear response in r²SCAN, without spin–orbit coupling, and then the isotropic Eliashberg equations, with an assumed μ* of 0.13, the conventional value (arXiv:cond-mat/9604124), which we take at the phonons' root mean square energy", "program": "dft", "known_error": "In our tests on 39 superconductors it gave 0.3 to 5.5 times the measured transition temperature, and typically 1.3 times, on 20 its λ was typically 1.5 times the value inferred from experiment, and a few metals that hardly superconduct, or don't, got transitions of up to 12 K."}, "notes": ["The mesh of phonons stands for a supercell 11 Å wide. The electrons' smearing of 0.4 eV, with which the phonons were calculated, can hide a weak charge-density wave. For the sums over the Fermi surface, the phonons and their coupling were interpolated onto a much denser mesh.", "A transition temperature of zero means that none was found down to 0.1 K."], "caution": "Some of these results are doubtful; see the notes after them.", "values": {"electron_phonon_coupling_lambda": 0.22, "lambda_by_the_element_that_moves": {"Sc": 0.15, "P": 0.07}, "three_lowest_branches_share_of_lambda_percent": 10, "most_strongly_coupled_share_of_the_zone_that_gives_half_of_lambda_percent": 42, "superconducting_temperature_K": 0.0, "superconducting_temperature_at_other_mu_star_K": {"0.10": 0, "0.16": 0}, "superconducting_temperature_anisotropic_K": 0.0, "sommerfeld_coefficient_with_phonon_enhancement_mJ_per_K2_per_mol_of_formula_units": 7.2, "states_of_both_spins_at_fermi_level_per_eV_per_atom": 0.5, "plasma_energy_eV": 2.0, "root_mean_square_fermi_speed_1e6_m_per_s": 0.24, "coupling_weighted_logarithmic_mean_phonon_energy_meV": 24, "coupling_weighted_root_mean_square_phonon_energy_meV": 27, "lambda_times_mean_square_phonon_energy_meV2": 160, "phonon_energy_below_which_half_of_lambda_lies_meV": 24, "highest_phonon_energy_meV": 44}, "structure": {"cell": {"a": 6.948, "b": 3.773, "c": 14.422}, "sites": [["Sc", "4c", 0.0082, 0.25, 0.1033], ["Sc", "4c", 0.1625, 0.25, 0.723], ["Sc", "4c", 0.3645, 0.25, 0.9316], ["P", "4c", 0.1273, 0.25, 0.2941], ["P", "4c", 0.2557, 0.25, 0.5421]], "relaxed_in": "r²SCAN", "starting_structure": "a calculated one from the Materials Project"}, "ground_state": {"method": "r²SCAN", "program": "dft", "energy_above_hull_meV_per_atom": 0, "magnetic_order": "none"}, "notes_on_the_results": {"notes": ["With an eighth of the points on the mesh for the Fermi surface, λ comes out within 1%. The full mesh's density of states is within 3% of the converged one. The phonons' own mesh wasn't refined. At q = (0, 0, 0.5), q = (0, 0.5, 0), q = (0, 0.5, 0.5), q = (0.5, 0, 0.5), q = (0.5, 0.5, 0) and q = (0.5, 0.5, 0.5) in the reciprocal axes of the cell that is given, where a distortion would double the primitive cell, the phonons are merely interpolated, so an instability there could be missed."]}, "run_times": {"this_property": ["r²SCAN single point (20 atoms, 24 k-points): 18 s on 4 vCPUs (Intel Xeon).", "r²SCAN single point (20 atoms, 252 k-points): 16 s on 16 vCPUs (Intel Xeon).", "r²SCAN relaxation (20 atoms, 112 k-points, 3 steps): 17 s on 16 vCPUs (Intel Xeon).", "r²SCAN DFPT electron–phonon coupling with its ground state, Boltzmann resistivity and Eliashberg equations (20 atoms, 162 k-points, 6-point q-mesh, 3,072-point fine k- and q-mesh): 2.0 h on 60 vCPUs (Intel Xeon).", "Together these used 119 vCPU-hours."]}}